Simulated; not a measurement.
{"formula": "K3AcOs2O9", "space_group": "P-3m1", "property": "band gap", "method": {"name": "HSE06, without phonons or spin–orbit coupling", "program": "dft", "known_error": "In our tests HSE06 left no gap in two magnets that are measured to have one of about 1 eV or more."}, "notes": ["The calculation keeps the crystal's symmetry, so it could miss a gap that needs orbitals or charges to order, or atoms to pair.", "Spin–orbit coupling, which is left out, can open a gap in a partly filled 4d or 5d shell.", "An atomic sphere holds only a third to three quarters of a 4d or 5d ion's spin.", "The remaining notes are on the crystal's structure and ground state.", "Without a U, r²SCAN can turn an insulating oxide or halide with moments into a metal.", "The magnetic orders were compared without spin–orbit coupling, which is strong on Os, and can change which is lowest.", "r²SCAN can give a metal moments that are too large, or that the real one lacks, and can choose the wrong order."], "caution": "Some of these results are doubtful; see the notes after them.", "values": {"band_gap_eV": 0.0, "sizes_of_the_largest_moments_within_atomic_spheres_μB": {"Os": 0.82, "O": 0.16}}, "structure": {"cell": {"a": 5.754, "c": 7.551}, "sites": [["K", "1a", 0, 0, 0], ["K", "2d", "1/3", "2/3", 0.3006], ["Ac", "1b", 0, 0, 0.5], ["Os", "2d", "1/3", "2/3", 0.8575], ["O", "3e", 0.5, 0, 0], ["O", "6i", 0.182, 0.818, 0.7133]], "relaxed_in": "r²SCAN", "starting_structure": "a calculated one from the Alexandria database"}, "ground_state": {"method": "r²SCAN", "program": "dft", "energy_above_hull_meV_per_atom": 66, "band_gap_eV": 0.0, "band_gap_with_spin_orbit_eV": 0.0, "magnetic_order": "antiferromagnetic"}, "notes_on_the_results": {"notes": ["HSE06's state is the lower of two that were found with the d or f orbitals filled differently, by 9 meV per atom."]}, "run_times": {"this_property": ["HSE06 single point with band energies, 2 runs (30 atoms, 9 k-points, bands at 4 k-points, spin-polarised): 79 s to 2.1 min each on 32 vCPUs (Intel Xeon).", "PBEsol+U single point, 4 runs (30 atoms, 9 k-points, spin-polarised): 35 to 88 s each on 4 vCPUs (Intel Xeon), summing to 4.7 min.", "PBEsol+U search for the lowest filling of the orbitals (30 atoms, 9 k-points, spin-polarised, light settings): 8.0 min on 4 vCPUs (Intel Xeon).", "Together these used 2.7 vCPU-hours."]}}